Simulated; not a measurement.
{"formula": "MgAlO(AsO4)", "space_group": "C2/c", "property": "large polarons", "method": {"name": "r²SCAN, by Fröhlich's model and Feynman's solution of it, from the band masses, the Born charges and the vibrations at Γ", "program": "dft", "known_error": "In our tests on six simple semiconductors and halides, the electrons' coupling lay within 20% of the value that follows from measurements in five (listed by Devreese, arXiv:cond-mat/0004497) and was half of it in CuCl (whose measured phonon we took from memory), and holes, edges of d or f bands and compounds of Pb, Bi or Po weren't tested."}, "notes": ["Spin–orbit coupling is left out. Where an edge is made of the levels of As, other than s levels, it can change that carrier's mass severalfold, and the other values change with the mass.", "Masses are in electron masses, at the polar phonons' energy from each band edge, and α is the Fröhlich coupling. The model leaves out short-range forces, which can trap a carrier whatever its α.", "Here k is in the reciprocal vectors of the cell that is given.", "The remaining notes are on the crystal's structure and ground state.", "The gap in r²SCAN is typically 20 to 30% too narrow, by our tests."], "caution": "Some of these results are doubtful; see the notes after them.", "values": {"electron_frohlich_coupling": null, "electron_polaron_binding_meV": null, "electron_polaron_mass_m_e": null, "hole_frohlich_coupling": null, "hole_polaron_binding_meV": null, "hole_polaron_mass_m_e": null, "mean_longitudinal_polar_phonon_meV": null}, "structure": {"cell": {"a": 7.261, "b": 8.125, "c": 6.844, "beta": 117.35}, "sites": [["Mg", "4e", 0, 0.298, 0.25], ["Al", "4a", 0, 0, 0], ["As", "4e", 0, 0.6388, 0.25], ["O", "4e", 0, 0.0611, 0.25], ["O", "8f", 0.0101, 0.2426, 0.5528], ["O", "8f", 0.1939, 0.4988, 0.3536]], "relaxed_in": "r²SCAN", "starting_structure": "a calculated one from the Alexandria database"}, "ground_state": {"method": "r²SCAN", "program": "dft", "energy_above_hull_meV_per_atom": 54, "magnetic_order": "none"}, "notes_on_the_results": {"notes": ["A vibration at Γ is imaginary, at 51i cm⁻¹, so the crystal would distort. That vibration's kinetic energy is 58% O, 25% As and 17% Mg.", "ε∞ is 2.99. What follows is for the undistorted crystal, and leaves out any vibration that stays imaginary with the long wave's own field. By the others, 1/ε∞ − 1/ε₀, as a mean over directions, is 0.212. The longitudinal polar modes that screen most lie between 53 and 117 meV. Of all this, only ε∞ counts as a value.", "Electrons, at Γ: the conductivity mass is 0.45, and α uses ⟨√m⟩² = 0.45. Summed over the polar modes, α is 1.90, and with a mean phonon of 78 meV the length √(ħ/2mω) is 10.4 Å. The polaron is bound by 153 meV, and its mass is 0.64. None of these numbers for the electrons counts as a value, since the crystal would distort.", "Holes, at a point near k = (0.33, 0, 0.33): the conductivity mass is 3.5, and α uses ⟨√m⟩² = 4.6. Summed over the polar modes, α is 5.96, and with a mean phonon of 80 meV the length √(ħ/2mω) is 3.2 Å. The polaron is bound by 529 meV, and its mass is 110. With the band's anisotropy, the coupling is taken to add to the polaron's mass as α = 8.00 would in a round band. By direction and band, the masses run from about 1.7 to 15 or more, so one mass stands for them only roughly. The polaron's binding and mass are unsure, since so strongly coupled a carrier may well trap itself and hop, which a large polaron's model doesn't describe. None of these numbers for the holes counts as a value, since the crystal would distort."]}, "run_times": {"this_property": ["r²SCAN DFPT Γ-point phonons, permittivity and Born charges with their ground state (16 atoms, 63 k-points, further k-points of its own for the field's response): 43 s on 16 vCPUs (Intel Xeon).", "r²SCAN single point with band energies, 2 runs (16 atoms, 63 k-points): 13 s (bands at 105 k-points) and 21 s (bands at 197 k-points) on 16 vCPUs (Intel Xeon).", "r²SCAN single point with band energies (16 atoms, 63 k-points, bands at 1 k-point): 13 s on 4 vCPUs (Intel Xeon).", "Together these used 21 vCPU-minutes."]}}